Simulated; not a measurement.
{"formula": "C14H15FN4O4", "space_group": "P-1", "property": "Bader charges", "method": {"name": "r²SCAN+rVV10, with Bader's analysis of the density", "program": "our DFT code", "known_error": "In our tests on over 100 crystals, our DFT code's and VASP's mean charges of an element differed by 0.01 e in the median, and by about 0.3 e at most, in perchlorates, where our DFT code's match a calculation with all the electrons."}, "notes": ["Sites are numbered by element in the order of the structure's list, and are given only where an element's atoms differ by 0.05 e or more.", "A Bader charge is not an oxidation state: in a salt it's usually smaller, and in an alloy it also counts how the atoms share the space.", "Our own script averages the atoms' charges, and gives any maximum of the density on a bond between two like atoms of a non-metal or metalloid to those atoms.", "The remaining notes are on the crystal's structure and ground state.", "In a crystal of molecules, the gap in r²SCAN+rVV10 was typically 35 to 45% narrower than by G₀W₀ in our tests."], "structure": {"cell": {"a": 4.981, "b": 9.561, "c": 14.72, "alpha": 76.86, "beta": 88.91, "gamma": 78.09}, "sites": [["C", "2i", 0.0079, 0.1975, 0.4329], ["C", "2i", 0.068, 0.4734, 0.2386], ["C", "2i", 0.082, 0.2539, 0.5138], ["C", "2i", 0.0923, 0.6096, 0.9172], ["C", "2i", 0.1144, 0.0361, 0.328], ["C", "2i", 0.1275, 0.8907, 0.7212], ["C", "2i", 0.1696, 0.3148, 0.1261], ["C", "2i", 0.1849, 0.0825, 0.4053], ["C", "2i", 0.2261, 0.2024, 0.7834], ["C", "2i", 0.2331, 0.7375, 0.6201], ["C", "2i", 0.2506, 0.4979, 0.887], ["C", "2i", 0.304, 0.1209, 0.8843], ["C", "2i", 0.3564, 0.3349, 0.7747], ["C", "2i", 0.4101, 0.8522, 0.1049], ["H", "2i", 0.0065, 0.2326, 0.7682], ["H", "2i", 0.0931, 0.6292, 0.3923], ["H", "2i", 0.1895, 0.9187, 0.7839], ["H", "2i", 0.1653, 0.1688, 0.9327], ["H", "2i", 0.2459, 0.9453, 0.306], ["H", "2i", 0.252, 0.9372, 0.1244], ["H", "2i", 0.3244, 0.1403, 0.7336], ["H", "2i", 0.3059, 0.0039, 0.8973], ["H", "2i", 0.3244, 0.6863, 0.4565], ["H", "2i", 0.375, 0.0291, 0.444], ["H", "2i", 0.3788, 0.6464, 0.6033], ["H", "2i", 0.3633, 0.8403, 0.0355], ["H", "2i", 0.4122, 0.3099, 0.2414], ["H", "2i", 0.4031, 0.3848, 0.7034], ["H", "2i", 0.4451, 0.4379, 0.9202], ["O", "2i", 0.1338, 0.5027, 0.3111], ["O", "2i", 0.3253, 0.2389, 0.5377], ["O", "2i", 0.3291, 0.2153, 0.101], ["O", "2i", 0.4028, 0.7132, 0.1707], ["N", "2i", 0.1293, 0.6782, 0.444], ["N", "2i", 0.1721, 0.4549, 0.8112], ["N", "2i", 0.2288, 0.366, 0.2026], ["N", "2i", 0.2971, 0.7793, 0.6958], ["F", "2i", 0.1722, 0.6518, 0.9918]], "relaxed_in": "r²SCAN+rVV10", "starting_structure": "a measured one from the Crystallography Open Database"}, "values": {"mean_charges_e": {"C": 0.6, "H": 0.16, "O": -1.21, "N": -1.32, "F": -0.69}, "charges_of_unlike_sites_e": {"C1": -0.01, "C2": 1.98, "C3": 1.57, "C4": 0.54, "C5": -0.01, "C6": 0.54, "C7": 1.5, "C8": -0.02, "C9": -0.01, "C10": 0.57, "C11": 0.49, "C12": 0.0, "C13": 0.85, "C14": 0.41, "H1": 0.08, "H2": 0.51, "H3": 0.08, "H4": 0.04, "H5": 0.07, "H6": 0.03, "H7": 0.02, "H8": 0.04, "H9": 0.48, "H10": 0.1, "H11": 0.1, "H12": 0.07, "H13": 0.54, "H14": 0.08, "H15": 0.17, "O1": -1.26, "O2": -1.26, "O3": -1.22, "O4": -1.11, "N1": -1.33, "N2": -1.28, "N3": -1.34, "N4": -1.33}, "mean_basin_volumes_Å3": {"C": 8.0, "H": 5.4, "O": 16.9, "N": 13.9, "F": 14.6}}, "ground_state": {"method": "r²SCAN+rVV10", "program": "our DFT code", "energy_above_hull_meV_per_atom": 231, "magnetic_order": "none"}, "notes_on_the_results": {"notes": ["The remaining notes are on the crystal's structure and ground state.", "Its volume ends 7% smaller than in the measured structure from which it began. The calculation leaves out thermal and zero-point expansion."]}, "run_times": {"this_property": ["Our DFT code, r²SCAN+rVV10 single point with Bader charges (76 atoms, 72 k-points): 57 s on 16 vCPUs (Intel Xeon)."]}}